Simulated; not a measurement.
{"formula": "Rb4Zr6CCl18", "space_group": "C2/m", "property": "refractive index and optical absorption", "method": {"name": "r²SCAN+rVV10 by independent particles, moved to HSE06's gap, without excitons, local fields, phonons or spin–orbit coupling", "program": "dft", "known_error": "In our tests on 54 crystals with direct gaps over 1.2 eV, it missed the refractive index measured below the gap by 3% on average, while Abbe numbers were about a quarter too high, and absorption near the edge was often only half the measured."}, "notes": ["The onsets share the error of HSE06's gap. In our tests on 150 semiconductors to which it gave 1 to 4 eV, HSE06 missed the measured gap by 0.3 eV on average, and was up to about 1 eV too narrow in ionic ones.", "Coordinates of k are in the reciprocal axes of the conventional cell.", "The remaining notes are on the crystal's structure and ground state.", "The gap of a halide in r²SCAN+rVV10 is typically 25 to 35% too narrow, by our tests."], "structure": {"cell": {"a": 10.628, "b": 16.841, "c": 9.65, "beta": 115.7}, "sites": [["Rb", "8j", 0.0995, 0.3398, 0.3133], ["Zr", "4i", 0.1165, 0, 0.8473], ["Zr", "8j", 0.1475, 0.0959, 0.1522], ["C", "2a", 0, 0, 0], ["Cl", "4g", 0, 0.2131, 0], ["Cl", "4i", 0.2509, 0, 0.6808], ["Cl", "4i", 0.3293, 0, 0.3351], ["Cl", "8j", 0.0333, 0.1074, 0.3326], ["Cl", "8j", 0.1852, 0.2944, 0.672], ["Cl", "8j", 0.2067, 0.3928, 0.9992]], "relaxed_in": "r²SCAN+rVV10", "starting_structure": "a calculated one from the Materials Project"}, "values": {"refractive_index_at_long_wavelengths": 2.18, "electronic_permittivity": 4.74, "refractive_index_at_589_nm": 2.04, "refractive_index_at_589_nm_by_polarisation": {"at 29° from c": 1.81, "at 55° from a": 2.14, "along b": 2.15}, "birefringence_at_long_wavelengths": 0.01, "birefringence_at_589_nm": 0.336, "abbe_number": null, "onset_of_direct_absorption_at_1_per_μm_eV": 1.9, "onset_above_band_gap_eV": 0.02, "onset_of_direct_absorption_at_10_per_μm_eV": 1.94, "direct_absorption_at_589_nm_per_μm": 0.91, "efficiency_of_an_ideal_solar_cell_0.5_μm_thick_by_direct_absorption_percent": 10.4}, "ground_state": {"method": "r²SCAN+rVV10", "program": "dft", "energy_above_hull_meV_per_atom": 0, "magnetic_order": "none"}, "notes_on_the_results": {"notes": ["Every transition is moved up by 0.48 eV, which makes the least direct gap 1.90 eV, as in HSE06. The band gap in HSE06 is 1.88 eV, and without phonons nothing is absorbed between the two.", "The transition across r²SCAN+rVV10's least direct gap, at the zone-boundary point k = (0, 1, 0), is weak: its Kane energy 2|p|²/m is 0.04 eV, as a mean over polarisations. The first transition at that point whose mean Kane energy is 1 eV or more lies 1.14 eV higher. But absorption is strong just above that gap, so the transition across the least direct gap doesn't describe the edge.", "The polarisations' onsets lie close together: their spread, from where one reaches 1 per μm to where all do, is 0.04 eV.", "Up to 9 eV, the mean ε₂, smoothed, has 6 peaks, of which the lowest in energy and the most prominent are 1.7 at 2.0 eV, 15 at 3.1 eV, 4.7 at 6.5 eV and 2.9 at 7.6 eV.", "Light of 589 nm lies above the direct gap, so the index there is the real part of a complex one, which we haven't tested and which can change fast with the wavelength. The mean index doesn't rise from 656 nm to 486, where it is 2.73 and 2.70, so it has no Abbe number.", "Sunlight (AM1.5G) offers 17.5 mA/cm² above the band gap of 1.88 eV, of which a film 500 nm thick on a mirror, with no reflection at its front, absorbs 7.3. With only the radiative loss of a perfect absorber with that gap, a film's efficiency would be 10.4%."]}, "run_times": {"this_property": ["HSE06 single point with band energies (29 atoms, 18 k-points, bands at 5 k-points): 54 s on 32 vCPUs (AMD EPYC).", "r²SCAN+rVV10 single point with independent-particle optics, 2 runs (29 atoms, 3×3×3 k-mesh): 35 s (1 k-point for the optics, 74 empty bands) and 10 min (169 empty bands) on 16 vCPUs (AMD EPYC).", "Together these used 3.4 vCPU-hours."]}}